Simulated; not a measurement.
{"formula": "La4AsS2", "space_group": "Cmcm", "property": "relaxed structure and formation energy", "method": {"name": "r²SCAN+rVV10", "program": "dft", "known_error": "On compounds with a large volume per atom in our tests, it missed measured formation enthalpies by 0.06 eV per atom and volumes by 1.7% on average. Its competing phases and elements may have used any of our builds. Put on one zero, their energies agreed within 0.13 meV per atom in nine of ten, but about one magnetic run in fifty ended in another state."}, "notes": ["A learned potential took the relaxation's first steps, and DFT finished it. No distortion of lower symmetry was looked for, except any that an order of spins or orbitals brings, so the crystal may be unstable against one.", "The states at the Fermi level are averaged over about 0.1 eV.", "A label such as La1 counts that element's sites, in the structure's order.", "The formation energy is relative to double hcp La, grey As and orthorhombic S₈.", "Our list of phases has no other structure of this formula, so none was compared."], "values": {"formation_energy_eV_per_atom": -1.862, "energy_above_hull_meV_per_atom": 88, "cohesive_energy_eV_per_atom": 5.59, "band_gap_eV": 0.0, "states_at_fermi_level_per_eV_per_atom": 0.52, "unenhanced_sommerfeld_coefficient_mJ_per_K2_per_mol_of_atoms": 1.24, "density_g_per_cm3": 5.88, "volume_Å3_per_atom": 28.04, "magnetic_order": "antiferromagnetic", "kind_of_order_is_decided_in_this_method": true, "net_moment_μB_per_formula_unit": 0.0, "dimensions_of_bonding": 3, "is_polar": false, "nearest_neighbours_Å": {"La–S": 2.83, "La–As": 3.01}, "neighbours": {"La1": "4 S at 2.93 Å and 2 As at 3.73 Å [LaS₄As₂ octahedron, uneven bonds]", "La2": "2 S at 2.83 Å and 2 As at 3.01 Å [LaS₂As₂, with angles of 87, 107 and 133°]", "La3": "3 S (1 at 2.83 and 2 at 2.93 Å), 2 As at 3.18 Å and 1 La at 3.48 Å", "As": "8 La (2 at 3.01, 4 at 3.18 and 2 at 3.73 Å)", "S": "6 La (2 at 2.83 and 4 at 2.93 Å)"}, "lowest_mixture_of_other_formulas": [{"formula": "La3AsS2", "space_group": "Immm", "share_of_atoms": 0.857, "formation_energy_eV_per_atom": -2.275, "structure_is_from": "Alexandria"}, {"formula": "La", "share_of_atoms": 0.143}], "energy_above_that_mixture_meV_per_atom": 88}, "structure": {"cell": {"a": 4.152, "b": 13.719, "c": 13.781}, "sites": [["La", "4a", 0, 0, 0], ["La", "4c", 0, 0.446, 0.25], ["La", "8f", 0, 0.2747, 0.6236], ["As", "4c", 0, 0.1045, 0.25], ["S", "8f", 0, 0.363, 0.0617]], "relaxed_in": "r²SCAN+rVV10", "before_relaxation": {"source": "a calculated one from the Alexandria database", "space_group": "Cmcm", "cell": {"a": 4.164, "b": 13.722, "c": 13.846}, "sites": [["La", "4a", 0, 0, 0], ["La", "4c", 0, 0.4461, 0.25], ["La", "8f", 0, 0.2746, 0.6228], ["As", "4c", 0, 0.1057, 0.25], ["S", "8f", 0, 0.3629, 0.0618]]}}, "notes_on_the_results": {"notes": ["The hull is built from a list of measured and predicted phases of these elements, in the same method. Most of those were relaxed by a learned potential and then loosely by DFT, which in a few left the potential's cell as it was. Unlike the crystal, the competing phases and elements weren't searched for opposed orders of spins that no one atom holds, which could lower some of them.", "Through its 2 As and 4 S, La1 shares edges with 12 La, and corners with 10 La (La–S/As–La 135 to 180°). Through its 2 As and 2 S, La2 shares edges with 6 La, and corners with 12 La (La–S/As–La 87 to 178°). Through its 2 As and 3 S, La3 shares edges with 9 La, and corners with 11 La (La–S/As–La 90 to 180°).", "Each spin is spread over several atoms or lies between them. The spin density's absolute value adds up to 1.01 μB per formula unit, and the moments within atomic spheres, without their signs, to 0.25. The state that counts as parallel spins has a net moment of 0.71 μB per formula unit. DFT often gives a metal weak moments that the real one lacks, so this one's may not be real."]}, "run_times": {"relaxation_and_ground_state": ["The learned potential PET-MAD, first guess at the structure, which DFT may not use (14 atoms): 17 s on 4 vCPUs (AMD EPYC).", "r²SCAN+rVV10 single point, 2 runs (14 atoms): 20 s (80 k-points, light settings) and 38 s (24 k-points, spin-polarised) on 4 vCPUs (Intel Xeon).", "r²SCAN+rVV10 single point, 11 runs: from 7 s to 59 s (both of those: 14 atoms, 80 k-points, spin-polarised, light settings) on 16 vCPUs, summing to 4.4 min.", "r²SCAN+rVV10 relaxation, 2 runs (14 atoms, 96 k-points, 5 steps): 12 s and 32 s (spin-polarised) on 16 vCPUs (AMD EPYC).", "r²SCAN+rVV10 single point, 17 runs (spin-polarised, light settings): from 37 s (14 atoms, 48 k-points) to 8.7 min (28 atoms, 40 k-points) on 4 vCPUs (Intel Xeon), summing to 46 min.", "r²SCAN+rVV10 single point, 7 runs (28 atoms, spin-polarised): from 49 s (120 k-points) to 8.9 min (160 k-points) on 16 vCPUs (Intel Xeon), summing to 20 min.", "r²SCAN+rVV10 single point with band energies (28 atoms, 120 k-points, bands at 61 k-points, spin-polarised): 3.4 min on 16 vCPUs (Intel Xeon).", "Together these used 11 vCPU-hours."]}}